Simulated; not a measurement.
{"formula": "Hf2Cu2Ga3", "space_group": "Cmcm", "property": "electric field gradients and quadrupole couplings", "method": {"name": "r²SCAN", "program": "dft", "known_error": "In our tests on 74 crystals, 83 quadrupole couplings of various elements lay typically 10% from the measured ones, and within 25% four times in five, though small ones can be far off."}, "notes": ["The gradients are for atoms at rest. Vzz is the tensor's principal value of largest size. A coupling is the size of eQVzz/h, for the isotope's tabulated quadrupole moment Q (Stone, IAEA, INDC(NDS)-0833, 2021). A site's number counts its element's sites in the structure's order.", "Spin–orbit coupling is left out, which can move the gradients at and beside Hf. In our tests it moved some heavy elements' by next to nothing, and Bi's in Bi₂Se₃ by over half."], "caution": "Some of these results are doubtful; see the notes after them.", "structure": {"cell": {"a": 4.015, "b": 17.285, "c": 6.434}, "sites": [["Hf", "4c", 0, 0.0427, 0.25], ["Hf", "4c", 0, 0.8435, 0.25], ["Cu", "8f", 0, 0.303, 0.55], ["Ga", "4c", 0, 0.2143, 0.25], ["Ga", "8f", 0, 0.4343, 0.0585]], "relaxed_in": "r²SCAN", "starting_structure": "a calculated one from the Alexandria database"}, "values": {"sites": {"Hf1": {"Vzz_1e21_V_per_m2": -8.29, "asymmetry": 0.17, "isotope": "177Hf", "quadrupole_coupling_size_MHz": 676, "highest_NQR_line_MHz": 144}, "Hf2": {"Vzz_1e21_V_per_m2": 12.9, "asymmetry": 0.78, "isotope": "177Hf", "quadrupole_coupling_size_MHz": 1050, "highest_NQR_line_MHz": 210}, "Cu": {"Vzz_1e21_V_per_m2": -1.49, "asymmetry": 0.34, "Vzz_axis": "at 46° to its shortest bond (to Ga)", "isotope": "63Cu", "quadrupole_coupling_size_MHz": 7.95, "highest_NQR_line_MHz": 4.05}, "Ga1": {"Vzz_1e21_V_per_m2": -4.76, "asymmetry": 0.36, "isotope": "69Ga", "quadrupole_coupling_size_MHz": 19.7, "highest_NQR_line_MHz": 10.1}, "Ga2": {"Vzz_1e21_V_per_m2": -1.73, "asymmetry": 0.93, "isotope": "69Ga", "quadrupole_coupling_size_MHz": 7.14, "highest_NQR_line_MHz": 4.05}}}, "ground_state": {"method": "r²SCAN", "program": "dft", "energy_above_hull_meV_per_atom": 21, "magnetic_order": "none"}, "notes_on_the_results": {"notes": ["By Löwdin's projections, Cu's d orbitals hold 9.68 electrons, and dxy + dx²−y² − (dxz + dyz)/2 − dz² is +0.03, with z along the axis of Vzz. These counts move charge from anions to cations, so they compare only between sites with like neighbours, and to about 0.03 electron. A positive imbalance makes Vzz more positive, but uneven p orbitals, which aren't counted, often outweigh it.", "At Hf1, Hf2, Ga1 and Ga2, a coarser mesh of k-points may change the gradient by up to a quarter, or by 0.04 × 10²¹ V/m² where it is small.", "Where the asymmetry is near 1, Vzz's sign and axis say little."]}, "run_times": {"this_property": ["r²SCAN single point with electric field gradients, 2 runs (14 atoms): 27 s (864 k-points) and 28 s (384 k-points) on 16 vCPUs.", "r²SCAN single point (14 atoms, 384 k-points): 19 s on 16 vCPUs (AMD EPYC).", "Together these used 20 vCPU-minutes."]}}